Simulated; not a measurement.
{"formula": "NiW3(PO4)6", "space_group": "P1", "property": "relaxed structure and formation energy", "method": {"name": "r²SCAN+U (U = 2.4 eV on Ni and 3 eV on W)", "program": "dft", "known_error": "On oxides and halides with a U in our tests, it missed measured formation enthalpies by 0.03 eV per atom and volumes by 1% on average. Its competing phases and elements may have used any of our builds. Put on one zero, their energies agreed within 0.13 meV per atom in nine of ten, but about one magnetic run in fifty ended in another state."}, "notes": ["DFT took every step of the relaxation. No distortion of lower symmetry was looked for, except any that an order of spins or orbitals brings, so the crystal may be unstable against one.", "The values with spin–orbit coupling rest on a further run, with no atom moved and the spins started along c. All the others leave it out.", "The hull is built from a list of measured and predicted phases of these elements, in the same method. Most of those were relaxed by a learned potential and then loosely by DFT, which in a few left the potential's cell as it was.", "The energies of the metals with a U, and of O₂, F₂ and Cl₂, each have a shift that is fitted to measured formation enthalpies.", "A label such as W1 counts that element's sites, in the structure's order.", "The formation energy is relative to Ni's fitted energy, W's fitted energy, black P (measured enthalpies usually start from red P or else from white P, which lies higher) and O₂'s fitted energy.", "The formation energy isn't corrected for spin–orbit coupling.", "The gap in r²SCAN+U may be too narrow, but a U on Mo or W can also open a gap in a crystal that is really a metal.", "The magnetic orders were compared without spin–orbit coupling, which is strong on W, and can change which is lowest.", "r²SCAN+U can choose the wrong magnetic order, or give one to a crystal that really has none.", "With a U, an order of the d orbitals can distort a crystal far more than it really does."], "caution": "Some of these results are doubtful; see the notes after them.", "values": {"formation_energy_eV_per_atom": -2.27, "energy_above_hull_meV_per_atom": 20, "band_gap_eV": 1.23, "gap_is_direct": false, "least_direct_gap_eV": 1.27, "density_g_per_cm3": 4.24, "volume_Å3_per_atom": 13.61, "magnetic_order": "ferrimagnetic", "kind_of_order_is_decided_in_this_method": false, "net_moment_μB_per_formula_unit": 0.0, "band_gap_with_spin_orbit_eV": 1.11, "dimensions_of_bonding": 3, "is_polar": true, "nearest_neighbours_Å": {"P–O": 1.47, "W–O": 1.88, "Ni–O": 2.02}, "neighbours": {"Ni": "6 O (1 at 2.02, 3 at 2.03 and 2 at 2.04 Å) [NiO₆ octahedron]", "W1": "6 O at 1.89 to 1.98 Å [WO₆ octahedron, angles 86 to 96°]", "W2": "6 O at 1.89 to 2.00 Å [WO₆ octahedron]", "W3": "6 O at 1.88 to 1.93 Å [WO₆ octahedron]", "P1, P2, P3, P4, P5 and P6": "4 O at 1.47 to 1.59 Å", "O1, O2, O8, O17, O23 and O24": "1 P at 1.47 to 1.48 Å and 1 Ni at 2.02 to 2.04 Å (P–O–Ni 141 to 147°)", "O3, O4, O5, O6, O7, O9, O10, O11, O12, O13, O14, O15, O16, O18, O19, O20, O21 and O22": "1 P at 1.52 to 1.59 Å and 1 W at 1.88 to 2.00 Å (P–O–W 138 to 164°)"}, "lowest_mixture_of_other_formulas": [{"formula": "W2O3(PO4)2", "space_group": "Pnma", "share_of_atoms": 0.441, "formation_energy_eV_per_atom": -2.304, "structure_is_from": "the Materials Project"}, {"formula": "WP2O7", "space_group": "P2_1", "share_of_atoms": 0.294, "formation_energy_eV_per_atom": -2.334, "structure_is_from": "the Materials Project"}, {"formula": "NiP2O6", "space_group": "C2/c", "share_of_atoms": 0.265, "formation_energy_eV_per_atom": -2.218, "structure_is_from": "our own calculations"}], "energy_above_that_mixture_meV_per_atom": 20}, "structure": {"cell": {"a": 8.525, "b": 8.54, "c": 8.804, "alpha": 90.23, "beta": 118.53, "gamma": 119.93}, "sites": [["Ni", "1a", 0, 0, 0], ["W", "1a", 0.0025, 0.5053, 0.4963], ["W", "1a", 0.4221, 0.7126, 0.1411], ["W", "1a", 0.4276, 0.2123, 0.6481], ["P", "1a", 0.2086, 0.3844, 0.3141], ["P", "1a", 0.2123, 0.3237, 0.8211], ["P", "1a", 0.4906, 0.1113, 0.311], ["P", "1a", 0.4957, 0.8892, 0.8198], ["P", "1a", 0.9284, 0.8236, 0.3158], ["P", "1a", 0.9356, 0.6071, 0.8288], ["O", "1a", 0.0416, 0.2105, 0.1546], ["O", "1a", 0.0464, 0.1642, 0.8378], ["O", "1a", 0.0938, 0.4595, 0.3538], ["O", "1a", 0.1016, 0.5891, 0.9924], ["O", "1a", 0.1198, 0.3749, 0.6494], ["O", "1a", 0.1376, 0.989, 0.5017], ["O", "1a", 0.2818, 0.7511, 0.6348], ["O", "1a", 0.326, 0.1236, 0.1552], ["O", "1a", 0.3353, 0.3474, 0.4927], ["O", "1a", 0.3651, 0.281, 0.8062], ["O", "1a", 0.3735, 0.5112, 0.9881], ["O", "1a", 0.3869, 0.5544, 0.3025], ["O", "1a", 0.4496, 0.8606, 0.9699], ["O", "1a", 0.4559, 0.9115, 0.2783], ["O", "1a", 0.492, 0.1414, 0.488], ["O", "1a", 0.5277, 0.0861, 0.8005], ["O", "1a", 0.6751, 0.8813, 0.8463], ["O", "1a", 0.7102, 0.4386, 0.7875], ["O", "1a", 0.7192, 0.2543, 0.3582], ["O", "1a", 0.7412, 0.8335, 0.2858], ["O", "1a", 0.8787, 0.6311, 0.3488], ["O", "1a", 0.9277, 0.5435, 0.6581], ["O", "1a", 0.9626, 0.7913, 0.8459], ["O", "1a", 0.969, 0.8418, 0.1692]], "relaxed_in": "r²SCAN+U (U = 2.4 eV on Ni and 3 eV on W)", "before_relaxation": {"source": "a calculated one from the Materials Project", "space_group": "R3", "cell": {"a": 8.759, "c": 22.058}, "sites": [["Ni", "3a", 0, 0, 0], ["W", "3a", 0, 0, 0.2168], ["W", "3a", 0, 0, 0.5023], ["W", "3a", 0, 0, 0.7168], ["P", "9b", 0.0004, 0.7178, 0.1066], ["P", "9b", 0.0039, 0.2905, 0.6092], ["O", "9b", 0.0099, 0.1919, 0.5517], ["O", "9b", 0.0334, 0.1948, 0.2669], ["O", "9b", 0.0325, 0.8342, 0.7697], ["O", "9b", 0.0366, 0.8295, 0.052], ["O", "9b", 0.1559, 0.6852, 0.1191], ["O", "9b", 0.162, 0.4619, 0.3328], ["O", "9b", 0.1629, 0.467, 0.6124], ["O", "9b", 0.1678, 0.6947, 0.8321]]}}, "notes_on_the_results": {"notes": ["The lowest orders lie so close that the rougher and the final runs rank them differently, so the kind of order isn't decided.", "The crystal's relaxation began in space group R3 with 34 atoms in the primitive cell, and didn't keep that symmetry.", "Through its 6 O, Ni shares corners with 6 P. Through its 6 O, each W shares corners with 6 P. Through its 4 O, each P shares corners with 1 Ni and 3 W.", "Another structure of this formula, one from the Materials Project in space group R3, lies 2 meV per atom below the crystal, which counts as a tie, and has nearly the same volume.", "Occupations of the d shells' natural orbitals, out of 1 for each spin, with U = 2.4 eV on Ni and 3 eV on W: Ni, majority 1.00 × 3, 0.99 × 2 and minority 1.00 × 3, 0.11, 0.10; W3, majority 0.37 × 2, 0.34 × 2, 0.33 and minority 0.37 × 2, 0.33 × 2, 0.32; W1, majority 0.96, 0.36, 0.33, 0.29 × 2 and minority 0.34, 0.33, 0.26, 0.25, 0.20; W2, majority 0.97, 0.36, 0.33, 0.29, 0.28 and minority 0.34, 0.33, 0.25, 0.24, 0.18.", "The electrons with a U may settle in several states, and this is the lowest that a search found in this cell. The orbitals with a U have less symmetry than the starting structure, and the atoms were free to follow.", "The band gap is indirect, from the zone-boundary point k = (0.5, −0.5, 0) to the zone-boundary point k = (0.5, 0, 0). Both edges of the gap belong to the spin of the negative moments. The least direct gap within one spin lies at the zone-boundary point k = (0.5, 0, 0). Here k is in the reciprocal axes of the conventional cell."]}, "run_times": {"relaxation_and_ground_state": ["The learned potential PET-OMat, first guess at the structure, which DFT may not use (34 atoms): 10 s on 4 vCPUs (Intel Xeon).", "r²SCAN+U single point (34 atoms, 25 k-points, spin-polarised): 1.9 min on 4 vCPUs (Intel Xeon 6975P-C).", "r²SCAN+U search for the lowest filling of the orbitals, 6 runs (spin-polarised, light settings): from 66 s to 40 min (both of those: 34 atoms, 8 k-points) on 4 vCPUs, summing to 80 min.", "r²SCAN+U single point, 20 runs: from 23 s (34 atoms, 3×3×3 k-mesh, light settings) to 3.8 min (68 atoms, 12 k-points, spin-polarised, light settings) on 4 vCPUs, summing to 30 min.", "r²SCAN+U single point, 52 runs (spin-polarised): from 9 s (34 atoms, 25 k-points) to 3.8 min (68 atoms, 64 k-points) on 16 vCPUs, summing to 41 min.", "r²SCAN+U single point, 4 runs (68 atoms, spin-polarised): from 4 s (12 k-points, light settings) to 11 s (64 k-points) on one H100 GPU, summing to 29 s.", "r²SCAN+U relaxation (34 atoms, 25 k-points, spin-polarised, 15 steps): 6.1 min on 4 vCPUs (AMD EPYC).", "r²SCAN+U relaxation, 10 runs (spin-polarised): from 29 s (34 atoms, 3×3×3 k-mesh, 8 steps) to 7.5 min (34 atoms, 120 k-points, 7 steps) on 16 vCPUs, summing to 27 min.", "r²SCAN+U relaxation, 2 runs (34 atoms, 120 k-points, spin-polarised): 7 s (2 steps) and 14 s (7 steps) on one H100 GPU.", "r²SCAN+U single point with band energies, 3 runs (34 atoms, spin-polarised): from 43 s (3×3×3 k-mesh, bands at 15 k-points) to 2.4 min (108 k-points, bands at 46 k-points) on 16 vCPUs (AMD EPYC), summing to 5.0 min.", "r²SCAN+U+SOC single point with band energies (34 atoms, 3×3×3 k-mesh, bands at 15 k-points): 14 min on 16 vCPUs (AMD EPYC).", "r²SCAN+U+SOC single point with band energies (34 atoms, 3×3×3 k-mesh, with a search for the band edges over many further k-points): 48 min on 32 vCPUs (AMD EPYC).", "Together these used 57 vCPU-hours and 50 s of an H100."]}}